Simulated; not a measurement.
{"formula": "Cu3N", "space_group": "Pm-3m", "property": "the gap and the moments in a hybrid functional", "method": {"name": "a hybrid functional, starting from the crystal as relaxed in r²SCAN", "program": "dft", "settings": {"hybrid": "r2SCAN0"}, "run_in": "r²SCAN0", "as_run": ["The DFT code calculated the crystal as relaxed in r²SCAN, with no atom moved, in r²SCAN0, which has 25% exact exchange at every range, with the rest of exchange and correlation from r²SCAN."], "in_general": "Bands and any moments are made self-consistent in the hybrid from the ground state's magnetic order, with atoms held and without spin–orbit coupling. The less a crystal screens, the more exact exchange it needs. In our tests against 125 nonmagnetic solids' measured gaps, HSE06 was mostly nearer where PBE0 gave under 5 eV, which averaged 0.5 too wide. PBE0 was nearer above. Beyond 6.5 eV both fell short. The DFT code gives the levels and the moments, and our own scripts find the band edges among them."}, "notes": ["The DFT code calculated the crystal as relaxed in r²SCAN, with no atom moved, in r²SCAN0, which has 25% exact exchange at every range, with the rest of exchange and correlation from r²SCAN."], "structure": {"cell": {"a": 3.788}, "sites": [["Cu", "3c", 0, 0.5, 0.5], ["N", "1b", 0.5, 0.5, 0.5]], "relaxed_in": "r²SCAN", "starting_structure": "a measured one from the Crystallography Open Database"}, "values": {"band_gap_by_r²SCAN0_in_eV": 1.63}, "notes_on_the_results": {"notes": ["Band gap (r²SCAN0): 1.63 eV, indirect, from R to M. The least direct gap is 2.43 eV, at a point near k = (0.5, 0.5, 0.25). r²SCAN's own gap is 0.23 eV, and its least direct gap is 0.81 eV. Here k is in the reciprocal axes of the conventional cell."]}, "run_times": {"this_calculation": ["r²SCAN0 single point (4 atoms, 256 k-points): 5 s on 16 vCPUs (AMD EPYC).", "r²SCAN0 single point with band energies, 3 runs (4 atoms, 256 k-points): from 6 s (bands at 1 k-point) to 12 s (bands at 7 k-points) on 16 vCPUs (AMD EPYC), summing to 26 s.", "Together these used 8.3 vCPU-minutes."]}}